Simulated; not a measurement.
{"formula": "Y2TeSe", "space_group": "P6_3/mmc", "property": "band gap", "method": {"name": "HSE06, without phonons or spin–orbit coupling, but for the values that name the coupling", "program": "dft", "known_error": "In our tests HSE06 closed several narrow gaps, of up to 0.3 eV, and an optical one of 0.75 eV. A zero can also be false where the real crystal has a lower symmetry."}, "notes": ["The calculation keeps the crystal's symmetry, so it could miss a gap that needs orbitals or charges to order, or atoms to pair."], "caution": "The crystal's structure or ground state is in some doubt; see the notes after the results.", "structure": {"cell": {"a": 4.126, "c": 14.186}, "sites": [["Y", "4f", "1/3", "2/3", 0.6082], ["Te", "2c", "1/3", "2/3", 0.25], ["Se", "2a", 0, 0, 0]], "relaxed_in": "r²SCAN+rVV10", "starting_structure": "a guess, made by putting other elements into another crystal's structure, and relaxing or resizing it with learned potentials"}, "values": {"band_gap_eV": 0.0, "band_gap_with_spin_orbit_eV": 0.0}, "ground_state": {"method": "r²SCAN+rVV10", "program": "dft", "energy_above_hull_meV_per_atom": 0, "band_gap_eV": 0.0, "band_gap_with_spin_orbit_eV": 0.0, "magnetic_order": "none"}, "notes_on_the_results": {"notes": ["When HSE06 is made self-consistent with spin–orbit coupling, any gap is still under 0.05 eV.", "The remaining notes are on the crystal's structure and ground state.", "Learned potentials relaxed some other structures of this formula and put them higher, and DFT didn't calculate them, so one may still be lower."]}, "run_times": {"this_property": ["HSE06 single point with band energies (8 atoms, 98 k-points, bands at 10 k-points): 44 s on 16 vCPUs (AMD EPYC).", "HSE06+SOC single point with band energies (8 atoms, 98 k-points, bands at 3 k-points): 2.6 min on 32 vCPUs (AMD EPYC).", "Together these used 97 vCPU-minutes."]}}